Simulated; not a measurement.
{"formula": "LiAcBe2H8", "space_group": "P-3", "property": "refractive index and optical absorption", "method": {"name": "r²SCAN by independent particles, moved to HSE06's gap, without excitons, local fields, phonons or spin–orbit coupling", "program": "dft", "known_error": "In our tests on 54 crystals with direct gaps over 1.2 eV, it missed the refractive index measured below the gap by 3% on average, while Abbe numbers were about a quarter too high, and absorption near the edge was often only half the measured."}, "notes": ["The remaining notes are on the crystal's structure and ground state.", "The gap in r²SCAN is typically 20 to 30% too narrow, by our tests."], "caution": "Some of these results are doubtful; see the notes after them.", "values": {"refractive_index_at_long_wavelengths": 1.89, "electronic_permittivity": 3.57, "refractive_index_at_589_nm": 1.94, "birefringence_at_long_wavelengths": 0.007, "birefringence_at_589_nm": 0.004, "abbe_number": 25, "onset_of_direct_absorption_at_1_per_μm_eV": 4.82, "onset_above_band_gap_eV": 0.07, "onset_of_direct_absorption_at_10_per_μm_eV": 5.14, "direct_absorption_at_589_nm_per_μm": 0, "efficiency_of_an_ideal_solar_cell_0.5_μm_thick_by_direct_absorption_percent": 0.0}, "structure": {"cell": {"a": 4.604, "c": 6.828}, "sites": [["Li", "1a", 0, 0, 0], ["Ac", "1b", 0, 0, 0.5], ["Be", "2d", "1/3", "2/3", 0.2409], ["H", "2d", "1/3", "2/3", 0.4626], ["H", "6g", 0.0717, 0.3385, 0.1981]], "relaxed_in": "r²SCAN", "starting_structure": "a calculated one from the Alexandria database"}, "ground_state": {"method": "r²SCAN", "program": "dft", "energy_above_hull_meV_per_atom": 13, "magnetic_order": "none"}, "notes_on_the_results": {"notes": ["Every transition is moved up by 0.59 eV, which makes the least direct gap 4.82 eV, as in HSE06. The band gap in HSE06 is 4.75 eV, and without phonons nothing is absorbed between the two.", "The transition across r²SCAN's least direct gap, at A, is allowed: its Kane energy 2|p|²/m is 1.31 eV, as a mean over polarisations (1.4 across c and 1.1 along c). Several states lie at each end, and the Kane energy is summed over those at one end.", "The polarisations' onsets lie close together: their spread, from where one reaches 1 per μm to where all do, is 0.01 eV.", "Up to 12 eV, the mean ε₂, smoothed by 0.1 eV, has peaks of 4.3 at 6.1 eV, 5.9 at 8.6 eV and 3.0 at 11.6 eV.", "Spin–orbit coupling, which is left out, narrows the least direct gap by 0.12 eV, and may move the onsets by as much.", "The onsets share the error of HSE06's gap. In our tests on crystals other than halides to which it gave 4 to 6 eV, HSE06 missed 14 measured band gaps by 0.4 eV on average, nearly always too narrow, and 28 edges of absorption by as much, either way."]}, "run_times": {"this_property": ["HSE06 single point with band energies (12 atoms, 48 k-points, bands at 3 k-points): 13 s on 16 vCPUs (Intel Xeon).", "r²SCAN single point with independent-particle optics, 2 runs (12 atoms, 144 k-points): 7 s (1 k-point for the optics, 32 empty bands) and 4.7 min (43 empty bands, k·p interpolation between the k-points) on 4 vCPUs (Intel Xeon).", "Together these used 23 vCPU-minutes."]}}